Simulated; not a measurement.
{"formula": "CsNO2", "space_group": "P3_121", "property": "point defect", "of": {"defect": "interstitial O"}, "method": {"name": "r²SCAN supercell at one k-point, searched from several starting structures in PBEsol, corrected for its size, and set against HSE06's band edges", "program": "VASP 6.6.1, with our DFT code for the band edges and the permittivity, and pydefect 0.10.1 for the correction"}, "notes": ["Charges from 0 to −2 were calculated, in a supercell of 48 atoms whose images lie 9.9 Å apart. There, at one mean-value k-point, away from Γ, VASP relaxed ten defect structures with PBEsol, and then, with r²SCAN, the best at each charge that the defect held. A relaxation stops, often at its first step in the second functional, once it is predicted to gain under 4 meV more in the first or 8 meV in the second, and that gain is counted. One that runs out of steps may have up to 50 meV left. The size correction (after Kumagai and Oba) uses a static permittivity of 6.1 to 6.8 by axis.", "The remaining notes are on the crystal's structure and ground state.", "The gap in r²SCAN is typically 20 to 30% too narrow, by our tests."], "caution": "Some of these results are doubtful; see the notes after them.", "structure": {"cell": {"a": 5.934, "c": 7.889}, "sites": [["Cs", "3a", 0.303, 0, "1/3"], ["N", "3b", 0.3166, 0, "5/6"], ["O", "6c", 0.1087, 0.4847, 0.0524]], "relaxed_in": "r²SCAN", "starting_structure": "a calculated one from the Materials Project"}, "values": {"host_band_gap_eV": 4.29, "stable_charges": null, "transition_levels": [{"charges": "0/-1", "above_valence_band_eV": null, "below_conduction_band_eV": null}, {"charges": "-1/-2", "above_valence_band_eV": null, "below_conduction_band_eV": null}], "formation_energy_with_fermi_level_at_valence_band_top_eV": {"0": 2.4, "-1": null, "-2": 8.53}, "formation_energy_with_fermi_level_in_mid_gap_eV": 2.4, "growth_for_these_energies": {"chemical_potentials_from_elements_at_0_K_eV": {"O": -1.4}, "in_equilibrium_with": ["solid CsNO₃", "solid Cs₃NO₄ from the Materials Project"]}, "unpaired_electrons": {"0": 0, "-1": 1, "-2": 0}}, "ground_state": {"method": "r²SCAN", "program": "our DFT code", "energy_above_hull_meV_per_atom": 0, "magnetic_order": "none"}, "notes_on_the_results": {"notes": ["Aligned by the mean electrostatic potential, HSE06's valence-band top lies 0.87 eV below r²SCAN's, and its conduction-band bottom 0.64 eV above r²SCAN's, whose gap is 2.79 eV with the supercell's settings. Unless it is said below, a deep level stays put while those edges move, so its depth changes by that edge's shift.", "At a charge of −2, it has 1 N at 1.37 Å. At a charge of 0, it has 1 N at 1.36 Å and 1 O at 1.38 Å.", "By these energies the crystal can't form from N₂ and O₂ at 1000 K and 1 bar (−1.03 eV for N and −1.10 eV for O), so the growth that needs the least of those gases is taken, whether or not it is the best. From its element at 0 K, whatever else that would form, it costs 1.40 eV less.", "The following capture's numbers are only for information, and aren't settled, since the energy of one of its two charges isn't. At a charge of −2 the defect can capture a hole from the valence-band top, which frees 2.88 eV. Its luminescence isn't settled, since with the atoms held the charge of −1 came out below its relaxed state, so these numbers are only for information. The relaxation is −1.05 eV within the cell, and −0.71 eV with the correction for its size, which would put the emission's peak at 3.59 eV. This capture is at the level (−1/−2), 2.88 eV above the valence-band top and 1.42 eV below the conduction-band bottom. That isn't among the levels above, since the state at a charge of −1 misses being stable by 0.19 eV where it comes nearest. In that state, with one unpaired electron and 82% of the atoms' spin on one N and one O, it has 1 O at 1.43 Å and 1 N at 1.54 Å, and one N atom has moved 0.8 Å away from it.", "No run was made at a positive charge, since the search stops where PBEsol shows no level of the defect's own for more holes, so such a state isn't ruled out. Not every starting structure settled in the search for a distortion that traps a hole at a charge of −2, so a lower state at a charge of −1 may have been missed.", "At a charge of −1 the search missed a lower structure, that of the next charge, so its energy and levels aren't settled.", "These numbers aren't settled, and are only for information. The charges that came out stable are 0 and −2. With the Fermi level at the valence-band top, the formation energy came out at 5.65 eV at a charge of −1. Counted from the valence-band top, the runs put the level (0/−2) at 3.06 eV.", "With the Fermi level less than 0.03 eV below the conduction-band bottom its energy is below zero, so it would form until it had pushed the Fermi level back.", "Each charge's spin was chosen at a k-point that splits degenerate levels, and in PBEsol unless another came close there, so a higher one may be the true one. Only its likeliest places were calculated, so a lower one may have been missed. Only the nearest neighbours are listed, so longer bonds may be left out. HSE06 often makes so wide a gap too narrow, by a few tenths of an eV or, in the widest, by over 2 eV, so levels may lie further from one edge or both than is given, and one just inside the true gap may be missed. The edges' error also passes into the formation energies of charged states, and of those with a shallow or localised carrier."], "on_the_method": {"known_error": "This sort of defect wasn't checked systematically, but donors' levels deeper than 0.1 eV were 0.4 eV from measured ones on average, and anion vacancies' 0.6 eV; formation energies were 0.5 eV off for Schottky and Frenkel pairs, nearly all in halides, and a like calculation of neutral oxygen vacancies was 0.8 eV off."}}, "run_times": {"this_property": ["Our DFT code, r²SCAN single point (12 atoms, 36 k-points): 9 s on 4 vCPUs (Intel Xeon).", "Our DFT code, HSE06 single point with band energies (12 atoms, 36 k-points, bands at 3 k-points): 27 s on 16 vCPUs (AMD EPYC).", "Our DFT code, r²SCAN single point with band energies (12 atoms, 100 k-points, bands at 4 k-points): 20 s on 4 vCPUs (Intel Xeon).", "Our DFT code, r²SCAN DFPT Γ-point phonons, permittivity and Born charges with their ground state (12 atoms, 100 k-points, further k-points of its own for the field's response): 17 s on 16 vCPUs (AMD EPYC).", "pydefect, finite-size charge corrections, 10 runs: 2 to 3 s each on 4 vCPUs, summing to 23 s.", "Its runs, timed or not, include those on the perfect crystal, and any on an element, but not those behind its hull of competing phases."]}}